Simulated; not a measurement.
{"formula": "ZnAl2", "space_group": "I4/mmm", "property": "electric field gradients and quadrupole couplings", "method": {"name": "r²SCAN", "program": "dft", "known_error": "In our tests on 74 crystals, 83 quadrupole couplings of various elements lay typically 10% from the measured ones, and within 25% four times in five, though small ones can be far off."}, "notes": ["The gradients are for atoms at rest. Vzz is the tensor's principal value of largest size. A coupling is the size of eQVzz/h, for the isotope's tabulated quadrupole moment Q (Stone, IAEA, INDC(NDS)-0833, 2021)."], "caution": "Some of these results are doubtful; see the notes after them.", "values": {"sites": {"Zn": {"Vzz_1e21_V_per_m2": -1.44, "asymmetry": 0.0, "isotope": "67Zn", "quadrupole_coupling_size_MHz": 4.24, "highest_NQR_line_MHz": 1.27}, "Al": {"Vzz_1e21_V_per_m2": 0.18, "asymmetry": 0.0, "Vzz_axis": "along c", "isotope": "27Al", "quadrupole_coupling_size_MHz": 0.639, "highest_NQR_line_MHz": 0.192}}}, "structure": {"cell": {"a": 2.819, "c": 11.691}, "sites": [["Zn", "2a", 0, 0, 0], ["Al", "4e", 0, 0, 0.336]], "relaxed_in": "r²SCAN", "starting_structure": "a calculated one from the Alexandria database"}, "ground_state": {"method": "r²SCAN", "program": "dft", "energy_above_hull_meV_per_atom": 31, "magnetic_order": "none"}, "notes_on_the_results": {"notes": ["At Al, a coarser mesh of k-points changes the gradient by 6%.", "By Löwdin's projections, Al's p orbital along the axis of Vzz holds 0.86 electrons, and the two across it 0.77 each on average. These counts move charge from anions to cations, so they compare only between sites with like neighbours, and to about 0.03 electron. In our tests an imbalance of under 0.2 electron followed the gradient poorly.", "At Zn, a coarser mesh of k-points may change the gradient by up to a quarter, or by 0.04 × 10²¹ V/m² where it is small."]}, "run_times": {"this_property": ["r²SCAN single point with electric field gradients (3 atoms, 21,952 k-points): 7 s on 16 vCPUs (AMD EPYC).", "r²SCAN single point with electric field gradients (3 atoms, 8,575 k-points): 10 s on 4 vCPUs (AMD EPYC).", "r²SCAN single point (3 atoms, 4,608 k-points): 10 s on 4 vCPUs (AMD EPYC).", "Together these used 3.2 vCPU-minutes."]}}